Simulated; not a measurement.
{"formula": "La3Ni3Bi", "space_group": "P6_3/m", "property": "electric field gradients and quadrupole couplings", "method": {"name": "r²SCAN", "program": "our DFT code", "known_error": "In our tests on 74 crystals, 83 quadrupole couplings of various elements lay typically 10% from the measured ones, and within 25% four times in five, though small ones can be far off."}, "notes": ["The gradients are for atoms at rest. Vzz is the tensor's principal value of largest size. A coupling is the size of eQVzz/h, for the isotope's tabulated quadrupole moment Q (Stone, IAEA, INDC(NDS)-0833, 2021, and for Bi arXiv:2503.19488). The gradients are calculated with harder PAW data than usual, which can change the gradients at elements other than Bi by about a tenth.", "Spin–orbit coupling is left out, which can move the gradients at and beside Bi. In our tests it moved some heavy elements' by next to nothing, and Bi's in Bi₂Se₃ by over half.", "The gradient at Ni is less sure than the known error says. In our repeats of gradients over 0.3 × 10²¹ V/m² that passed our other checks, our DFT code's and VASP's sizes differed by over a quarter at 17 of 48 sites of Ni and 12 of 44 of Ir, against 4% of all others."], "caution": "Some of these results are doubtful; see the notes after them.", "structure": {"cell": {"a": 9.695, "c": 4.264}, "sites": [["La", "6h", 0.3699, 0.0624, 0.25], ["Ni", "6h", 0.0174, 0.865, 0.25], ["Bi", "2c", "1/3", "2/3", 0.25]], "relaxed_in": "r²SCAN", "starting_structure": "a calculated one from the Alexandria database"}, "values": {"sites": {"La": {"Vzz_1e21_V_per_m2": 8.43, "asymmetry": 0.98, "isotope": "139La", "quadrupole_coupling_size_MHz": 42.0, "highest_NQR_line_MHz": 8.06}, "Ni": {"Vzz_1e21_V_per_m2": -2.88, "asymmetry": 0.47, "isotope": "61Ni", "quadrupole_coupling_size_MHz": 11.3, "highest_NQR_line_MHz": 5.85}, "Bi": {"Vzz_1e21_V_per_m2": -10.8, "asymmetry": 0.0, "Vzz_axis": "along c", "isotope": "209Bi", "quadrupole_coupling_size_MHz": 110, "highest_NQR_line_MHz": 18.4}}}, "ground_state": {"method": "r²SCAN", "program": "our DFT code", "energy_above_hull_meV_per_atom": 14, "magnetic_order": "none"}, "notes_on_the_results": {"notes": ["By Löwdin's projections, Bi's p orbital along the axis of Vzz holds 1.30 electrons, and the two across it 1.27 each on average. These counts move charge from anions to cations, so they compare only between sites with like neighbours, and to about 0.03 electron. In our tests an imbalance of under 0.2 electron followed the gradient poorly.", "At La and Ni, a coarser mesh of k-points may change the gradient by up to a quarter, or by 0.04 × 10²¹ V/m² where it is small.", "Where the asymmetry is near 1, Vzz's sign and axis say little."]}, "run_times": {"this_property": ["Our DFT code, r²SCAN single point with electric field gradients, 2 runs (14 atoms, 800 eV cutoff): 29 s (300 k-points) and 49 s (735 k-points) on 16 vCPUs (AMD EPYC).", "Our DFT code, r²SCAN single point (14 atoms, 300 k-points): 20 s on 16 vCPUs (AMD EPYC).", "Together these used 26 vCPU-minutes."]}}